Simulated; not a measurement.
{"formula": "RbH3Te", "space_group": "Pnnm", "property": "spin–orbit splittings at the band edges", "method": {"name": "r²SCAN with spin–orbit coupling", "program": "dft", "known_error": "In our tests on 11 semiconductors with no atom heavier than tellurium, r²SCAN's split-off energies were typically 5% under the measured ones (in Carrier and Wei, arXiv:cond-mat/0403409), while its gaps are usually too narrow, and its spin splittings have had only one test against measurement (Sakano et al., arXiv:1205.3005)."}, "notes": ["The bands, and so the gap, were made self-consistent with spin–orbit coupling, with no atom moved.", "The crystal has an inversion, which with time reversal keeps every level twofold, so no band's spins are split.", "Coordinates of k are in the reciprocal axes of the conventional cell.", "The remaining notes are on the crystal's structure and ground state.", "With spin–orbit coupling a gap in r²SCAN is usually too narrow, so it needn't be nearer the real one than the gap without."], "caution": "Some of these results are doubtful; see the notes after them.", "structure": {"cell": {"a": 6.696, "b": 11.071, "c": 5.827}, "sites": [["Rb", "4g", 0.0167, 0.3121, 0], ["H", "4e", 0, 0, 0.4357], ["H", "4g", 0.4367, 0.7527, 0], ["H", "4g", 0.4495, 0.6853, 0], ["Te", "4g", 0.2912, 0.007, 0]], "relaxed_in": "r²SCAN", "starting_structure": "a calculated one from the Alexandria database"}, "values": {"r²SCAN_gap_without_the_coupling_eV": 0.84, "r²SCAN_gap_with_the_coupling_eV": 0.71, "valence_top_at": "Γ", "conduction_bottom_at": "zone-boundary point k = (0.5, 0, 0.5)", "valence_spin_splitting_meV": 0, "valence_spin_splitting_coefficient_α_eV_Å": 0, "conduction_spin_splitting_meV": 0, "conduction_spin_splitting_coefficient_α_eV_Å": 0}, "ground_state": {"method": "r²SCAN", "program": "dft", "energy_above_hull_meV_per_atom": 24, "magnetic_order": "none"}, "notes_on_the_results": {"notes": ["Without the coupling, the valence edge at Γ has three levels within 269 meV. With it, the second pair of levels there lies 123 meV lower than the first, and the third 541 meV lower. The closest fit to one threefold level has a split-off energy of 440 meV. That doesn't count as a value, since without the coupling another level lies only 45 meV beyond them, and may be among those pairs.", "Without the coupling, the conduction edge isn't a threefold level that lies clear of the other bands, so it gets no split-off energy.", "The remaining notes are on the crystal's structure and ground state.", "The crystal's relaxation began in space group P2_1/c with 20 atoms in the primitive cell, and ended within 0.03 Å of the higher symmetry of space group Pnnm.", "Without spin–orbit coupling, a narrow gap in r²SCAN of a compound of Sb, Te, Hg or Tl can be too wide as well as too narrow."]}, "run_times": {"this_property": ["r²SCAN+SOC single point with band energies (20 atoms, 36 k-points, with a search for the band edges over many further k-points): 16 s on 16 vCPUs (Intel Xeon)."]}}